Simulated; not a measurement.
{"formula": "CeRhAs", "space_group": "P6_3/mmc", "property": "the elastic constants, and the bulk, shear and Young's moduli, in HSE06", "method": {"name": "small strains in HSE06, starting from the crystal as relaxed in HSE06", "program": "dft", "run_in": "HSE06", "as_run": ["There are no elastic constants in HSE06. It has moments and next to no gap there, and r²SCAN doesn't end in one state on the two k-meshes, so it can't correct for the coarse one."], "in_general": "The crystal is relaxed in HSE06, with D3 dispersion if its ground state is in HSE06+D3 or has layers, chains or molecules, and strained slightly along each independent direction, in its magnetic order. Each cell's atoms are relaxed on a coarse k-mesh, and r²SCAN's change of stress on a fine one corrects for that, except in magnetic, correlated or nearly gapless insulators. The moduli are Hill's means at 0 K. The DFT code relaxes the crystal and each strained cell's atoms, and gives the stresses. Our own scripts combine them and fit the constants."}, "structure": {"cell": {"a": 4.229, "c": 8.258}, "sites": [["Ce", "2a", 0, 0, 0], ["Rh", "2c", "1/3", "2/3", 0.25], ["As", "2d", "1/3", "2/3", 0.75]], "relaxed_in": "HSE06", "starting_structure": "a measured one from the Crystallography Open Database"}, "values": {"bulk_modulus_in_HSE06_in_GPa": null, "shear_modulus_in_HSE06_in_GPa": null, "Young's_modulus_in_HSE06_in_GPa": null}, "notes_on_the_results": {"notes": ["There are no elastic constants in HSE06. It has moments and next to no gap there, and r²SCAN doesn't end in one state on the two k-meshes, so it can't correct for the coarse one."]}}